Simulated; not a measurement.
{"series": "Core levels after adsorption of the hydrides of Ge, As, Se and Br on bare Rh(111)", "what_changes": "the element", "about": "These values are gathered from the members' own records, and the series may have further members that aren't given here. A pair of members is compared in the methods that have both. The methods disagree on it if two put it in opposite orders, each by more than any stated margin, and it's otherwise too close to tell if one is within that margin. Signs are counted likewise. A percentage is null where the mean size is within the margin. Agreement between methods doesn't show that they're right.", "quantities": [{"quantity": "shift of the named atom's line from the free molecule's, in eV", "methods_and_checks": ["Plane-wave PAW DFT in VASP 6.6.1, as the difference of total energies with and without a core hole, corrected on a surface for the hole's periodic images. Each functional takes the same structure, which r²SCAN+rVV10 in our DFT code relaxed, mostly from a learned potential's proposal. Each element's binding energies are tied to one measured line, so the functionals' agreement on their size shows little, and it's their changes between members that test them. The runs have a frozen core, and on our test molecules r²SCAN's 2p shifts of Al, Si, P and S were on average 6 to 7% larger than all-electron PySCF's, by up to 0.6 eV, and some metals' were off by as large a share or more. A small shift whose initial- and final-state parts nearly cancel can be off by a larger one. A member with unlike atoms of an element gives the sort that its note names. Unless the quantity names an element, that atom can be of another element from one member to the next, as the one that binds comes first. Outside metals each face has its own zero, its vacuum level, so a change of binding energy between faces includes that of their potentials, and spectra wouldn't show it as it stands. Members can differ in their site and coverage, and their own records have the known errors."], "members": [{"member": "AsH3", "note": "3d5/2 of As in AsH3, bonded to 3 H, and to Rh of the surface; counted from free AsH3's As bonded to 3 H; its sort is unchecked against measurements", "r²SCAN": -1.29, "RPBE": -1.47, "PBEsol": -1.25}, {"member": "H2Se", "note": "3d5/2 of Se in H2Se, bonded to 2 H, and to Rh of the surface; counted from free H2Se's Se bonded to 2 H; its sort is unchecked against measurements", "r²SCAN": -1.2, "RPBE": -1.39, "PBEsol": -1.16}, {"member": "HBr", "note": "3d5/2 of Br in HBr, bonded to H, and to Rh of the surface; counted from free HBr's Br bonded to H", "r²SCAN": -1.67, "RPBE": -1.87, "PBEsol": -1.64}], "agreement": {"margin": 0.1, "all methods": {"on_each_member's_sign": {"agree": 3, "disagree": 0}, "on_each_pair's_order": {"agree": 2, "disagree": 0, "too_close_to_tell": 1}}, "RPBE against r²SCAN": {"on_each_member's_sign": {"agree": 3, "disagree": 0}, "on_each_pair's_order": {"agree": 2, "disagree": 0, "too_close_to_tell": 1}, "mean_difference": -0.19, "mean_absolute_difference_as_percent_of_the_mean_size": 13.7, "mean_absolute_difference_in_changes_between_members_as_percent_of_their_mean_size": 4.3}, "PBEsol against r²SCAN": {"on_each_member's_sign": {"agree": 3, "disagree": 0}, "on_each_pair's_order": {"agree": 2, "disagree": 0, "too_close_to_tell": 1}, "mean_difference": 0.0367, "mean_absolute_difference_as_percent_of_the_mean_size": 2.6, "mean_absolute_difference_in_changes_between_members_as_percent_of_their_mean_size": 2.1}}}, {"quantity": "shift from the substrate's own line, of a surface atom that the species has changed, in eV", "methods_and_checks": ["Plane-wave PAW DFT in VASP 6.6.1, as the difference of total energies with and without a core hole, corrected on a surface for the hole's periodic images. Each functional takes the same structure, which r²SCAN+rVV10 in our DFT code relaxed, mostly from a learned potential's proposal. Each element's binding energies are tied to one measured line, so the functionals' agreement on their size shows little, and it's their changes between members that test them. The runs have a frozen core, and on our test molecules r²SCAN's 2p shifts of Al, Si, P and S were on average 6 to 7% larger than all-electron PySCF's, by up to 0.6 eV, and some metals' were off by as large a share or more. A small shift whose initial- and final-state parts nearly cancel can be off by a larger one. A member with unlike atoms of an element gives the sort that its note names. Unless the quantity names an element, that atom can be of another element from one member to the next, as the one that binds comes first. Outside metals each face has its own zero, its vacuum level, so a change of binding energy between faces includes that of their potentials, and spectra wouldn't show it as it stands. Members can differ in their site and coverage, and their own records have the known errors."], "members": [{"member": "AsH3", "note": "3d5/2 of surface Rh bonded to 9 Rh, and to As of the species; its sort is unchecked against measurements", "r²SCAN": -0.02, "RPBE": -0.06, "PBEsol": -0.08}, {"member": "H2Se", "note": "3d5/2 of surface Rh bonded to 9 Rh, and to Se of the species; its sort is unchecked against measurements", "r²SCAN": -0.1, "RPBE": -0.13, "PBEsol": -0.14}, {"member": "HBr", "note": "3d5/2 of surface Rh bonded to 9 Rh, and to Br of the species", "r²SCAN": -0.28, "RPBE": -0.3, "PBEsol": -0.29}], "agreement": {"margin": 0.1, "all methods": {"on_each_member's_sign": {"agree": 1, "disagree": 0, "too_close_to_tell": 2}, "on_each_pair's_order": {"agree": 2, "disagree": 0, "too_close_to_tell": 1}}, "RPBE against r²SCAN": {"on_each_member's_sign": {"agree": 1, "disagree": 0, "too_close_to_tell": 2}, "on_each_pair's_order": {"agree": 2, "disagree": 0, "too_close_to_tell": 1}, "mean_difference": -0.03, "mean_absolute_difference_as_percent_of_the_mean_size": 22.5, "mean_absolute_difference_in_changes_between_members_as_percent_of_their_mean_size": 7.7}, "PBEsol against r²SCAN": {"on_each_member's_sign": {"agree": 1, "disagree": 0, "too_close_to_tell": 2}, "on_each_pair's_order": {"agree": 2, "disagree": 0, "too_close_to_tell": 1}, "mean_difference": -0.0367, "mean_absolute_difference_as_percent_of_the_mean_size": 27.5, "mean_absolute_difference_in_changes_between_members_as_percent_of_their_mean_size": 19.2}}}]}